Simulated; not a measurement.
{"material": "amorphous Y₀.₉Ga₀.₁O₁.₅ on monolayer MoS₂", "family": "amorphous insulators on monolayer channels", "design": {"channel": "MoS2", "host": "Y", "guest": "Ga", "share": 0.1, "nitrogen": 0}, "what": "one periodic stack of amorphous Y₀.₉Ga₀.₁O₁.₅ and monolayer MoS₂, with two interfaces", "formula": "Ga4Mo12Y40H8O70S24", "method": "A stack is periodic, with one perfect trigonal prismatic sheet of 12 formula units between the two faces of a film of the insulator. The film was melted and quenched alone by the learned potential PET-MAD, with every mass set to 25 u, and four hydrogens on each face, which extra anions balance (two H₂O in an oxide). Restraints kept it within 21 Å, the anions apart, and each hydrogen on an anion near its face. That potential, with D3's dispersion, laid the sheet on the film and set the stack's height. Then r²SCAN+rVV10 relaxed its atoms for up to about eight steps at Γ, and r²SCAN at one other k-point lined up the sheet and the film's middle by the potentials at their atoms. The insulator's edges are medians over 6 cells of the glass alone, which PET-MAD quenched and r²SCAN relaxed. They are from PBE0 with 1/ε∞ of exact exchange, in one snapshot of PET-MAD's zero-point and 300 K vibrations. The sheet is cut from the 2H crystal, as r²SCAN+rVV10 relaxes that. Its edges are the free sheet's in HSE06, each moved as spin–orbit coupling moves r²SCAN's. The code is our DFT code, but for the crystal, the spin–orbit shifts and the glass's ε∞, which are VASP's.", "check_against_measurements": {"summary": "This method failed its check, against 20 barriers for holes by photoemission on MoS₂ and WS₂ of one or more layers. A change of insulator was 1.31 eV off (root mean square), where 0.5 was allowed and predicting no change gives 1.28. The values were 1.0 eV off, and the worst, one each of TiO₂ and ZnO, 2.5 eV. Three changes of channel on silica were 0.95 eV off, against 0.57. Six conduction edges by internal photoemission were from 0.4 eV too low to 1.4 eV too high. These figures are from before hydrogen was tethered to the anions in the melt. The channel's gap, which the barrier for electrons subtracts, is unchecked, as are the density, the permittivity and the bonds.", "properties": {}}, "caveats": ["The barriers rest on the dipoles of the film's faces, which the potential and the assumed amount of hydrogen set, and the standard errors leave that out. The potential feels no long-range field, and nothing keeps a film unpolarised. So a stack's barriers are for the film's middle, between faces whose own can differ by 2 eV. An insulator that is grown on a sheet may meet it quite differently, and its screening of the sheet's gap isn't included.", "A stack has a gap if r²SCAN gives it over 0.3 eV at its one k-point. The others are averaged in, and the mean is unsound if they are the majority.", "By our own rule, a cell is partly crystallised if its cations' strongest Bragg peak is over half a perfect crystal's. Glassy ones have 0.15 to 0.4 of it, and some lie between.", "The hybrid's gaps of these glasses can miss those of real films by about 2 eV either way. Silica's is 9.9 eV against a measured 8.9 (Afanas'ev and Stesmans, 2000).", "The quick quench leaves defects in some films, such as molecules of water, or silicon with under four anions."], "this_stack": {"electron_barrier_ev": 3.183, "hole_barrier_ev": 0.414, "r2scan_gap_at_one_k_point_ev": 1.3}, "mean_of_all_stacks": {"electron_barrier_ev": 3.301, "hole_barrier_ev": 0.289, "percent_with_a_gap": 100.0}, "partly_crystallised": false, "strongest_bragg_peak_of_the_cations": 0.311, "closest_pair_across_without_hydrogen": {"atoms": "S–O", "angstrom": 2.92}, "hydrogens_on_no_anion": 0, "oxygens_with_two_or_more_hydrogens": 0, "quench_ps": 13.8, "structure_from_learned_potential": {"lattice_angstrom": [[11.0, 0.0, 0.0], [-5.5, 9.526, 0.0], [0.0, 0.0, 24.446]], "sites_fractional": [["Mo", 0.1942, 0.6871, 0.0627], ["S", 0.8604, 0.3528, 0.9983], ["S", 0.8647, 0.3508, 0.1244], ["Mo", 0.3607, 0.0194, 0.063], ["S", 0.0271, 0.6869, 0.9994], ["S", 0.0267, 0.6863, 0.127], ["Mo", 0.1938, 0.1855, 0.0616], ["S", 0.8613, 0.8528, 0.9989], ["S", 0.8613, 0.8542, 0.1268], ["Mo", 0.3616, 0.5214, 0.061], ["S", 0.0276, 0.1848, 0.998], ["S", 0.0284, 0.1874, 0.1253], ["Mo", 0.5274, 0.8528, 0.0628], ["S", 0.1948, 0.5223, 0.9976], ["S", 0.1947, 0.5198, 0.1248], ["Mo", 0.5278, 0.3532, 0.0626], ["S", 0.1934, 0.0173, 0.9989], ["S", 0.1931, 0.02, 0.1261], ["Mo", 0.695, 0.689, 0.0629], ["S", 0.3615, 0.353, 0.998], ["S", 0.3598, 0.3546, 0.1244], ["Mo", 0.8608, 0.0188, 0.0624], ["S", 0.5293, 0.6885, 0.9986], ["S", 0.5269, 0.6866, 0.1257], ["Mo", 0.6941, 0.1847, 0.0622], ["S", 0.3615, 0.8537, 0.9997], ["S", 0.3605, 0.8531, 0.1269], ["Mo", 0.8624, 0.52, 0.0633], ["S", 0.5273, 0.1859, 0.9991], ["S", 0.529, 0.1872, 0.1261], ["Mo", 0.0262, 0.8527, 0.063], ["S", 0.6975, 0.5223, 0.0012], ["S", 0.6944, 0.5213, 0.1261], ["Mo", 0.0297, 0.3528, 0.0607], ["S", 0.6933, 0.0184, 0.9988], ["S", 0.6944, 0.0198, 0.1263], ["Y", 0.1451, 0.9337, 0.5488], ["O", 0.6427, 0.0315, 0.5492], ["O", 0.8148, 0.7668, 0.2688], ["Y", 0.6129, 0.6032, 0.5635], ["Y", 0.1311, 0.7697, 0.4404], ["Y", 0.6803, 0.9235, 0.7081], ["Ga", 0.2098, 0.5304, 0.4954], ["O", 0.717, 0.5047, 0.3183], ["Y", 0.0062, 0.2088, 0.7014], ["Y", 0.0133, 0.554, 0.5867], ["O", 0.898, 0.0988, 0.8709], ["Y", 0.5327, 0.173, 0.7533], ["O", 0.2599, 0.7243, 0.3763], ["O", 0.3347, 0.9854, 0.6022], ["O", 0.1609, 0.9231, 0.363], ["O", 0.3074, 0.1904, 0.4277], ["Y", 0.0905, 0.7637, 0.8349], ["O", 0.5689, 0.8384, 0.3219], ["Y", 0.3045, 0.5255, 0.6563], ["O", 0.8551, 0.3449, 0.5426], ["O", 0.8873, 0.0875, 0.2659], ["Y", 0.066, 0.1183, 0.427], ["O", 0.3023, 0.0736, 0.7043], ["O", 0.5699, 0.2666, 0.5665], ["Y", 0.3002, 0.8645, 0.6816], ["O", 0.684, 0.8404, 0.7922], ["O", 0.825, 0.1502, 0.7579], ["Y", 0.5691, 0.2835, 0.2779], ["O", 0.6867, 0.2898, 0.8171], ["Y", 0.4078, 0.8612, 0.5492], ["O", 0.1338, 0.73, 0.5314], ["O", 0.9473, 0.1174, 0.5074], ["Y", 0.7199, 0.2271, 0.6153], ["O", 0.8069, 0.5905, 0.5779], ["O", 0.825, 0.6143, 0.7281], ["O", 0.5842, 0.3094, 0.683], ["Y", 0.2716, 0.8533, 0.3076], ["O", 0.4883, 0.6501, 0.7141], ["O", 0.7106, 0.7869, 0.5133], ["O", 0.5772, 0.451, 0.8873], ["O", 0.216, 0.3738, 0.4643], ["O", 0.9655, 0.5062, 0.8139], ["O", 0.2212, 0.7024, 0.8804], ["O", 0.0342, 0.911, 0.4681], ["O", 0.8858, 0.9428, 0.3757], ["Y", 0.1221, 0.4669, 0.3742], ["Y", 0.4223, 0.4318, 0.4188], ["Y", 0.1376, 0.2575, 0.5559], ["O", 0.1525, 0.3631, 0.8609], ["O", 0.1882, 0.7288, 0.7603], ["Y", 0.4478, 0.1791, 0.4907], ["Y", 0.8625, 0.2648, 0.8285], ["Y", 0.7485, 0.5192, 0.8223], ["Y", 0.2913, 0.3479, 0.2833], ["O", 0.0668, 0.7176, 0.6541], ["O", 0.7682, 0.3944, 0.2244], ["Y", 0.7513, 0.0457, 0.3475], ["Y", 0.809, 0.7724, 0.4402], ["O", 0.4196, 0.0728, 0.3178], ["O", 0.7264, 0.2271, 0.3157], ["Y", 0.8019, 0.421, 0.376], ["O", 0.2748, 0.1719, 0.544], ["Y", 0.4767, 0.7767, 0.4068], ["O", 0.4788, 0.5285, 0.2437], ["O", 0.1166, 0.1883, 0.7727], ["O", 0.1276, 0.3929, 0.2489], ["O", 0.9083, 0.9538, 0.7185], ["O", 0.9372, 0.2371, 0.3957], ["O", 0.0873, 0.807, 0.2618], ["O", 0.8674, 0.6062, 0.434], ["O", 0.5953, 0.6567, 0.3992], ["O", 0.4026, 0.5883, 0.8358], ["O", 0.1704, 0.4752, 0.5683], ["Y", 0.6154, 0.6671, 0.3091], ["Y", 0.3869, 0.2155, 0.6265], ["Y", 0.7529, 0.4525, 0.5062], ["O", 0.3345, 0.9536, 0.4822], ["O", 0.5219, 0.9909, 0.7121], ["Ga", 0.2237, 0.1074, 0.7647], ["Y", 0.8926, 0.3107, 0.2548], ["O", 0.5586, 0.4999, 0.7823], ["Y", 0.2038, 0.5547, 0.8092], ["Y", 0.9126, 0.9465, 0.8086], ["O", 0.3623, 0.2216, 0.2339], ["O", 0.3527, 0.7355, 0.6266], ["Y", 0.8833, 0.6127, 0.2562], ["Y", 0.92, 0.8063, 0.6635], ["O", 0.912, 0.3972, 0.6546], ["Y", 0.7812, 0.1645, 0.4774], ["O", 0.6452, 0.9839, 0.4253], ["O", 0.809, 0.0882, 0.6435], ["O", 0.5546, 0.4542, 0.4911], ["O", 0.3251, 0.4987, 0.3519], ["Ga", 0.5416, 0.665, 0.7866], ["Y", 0.6125, 0.5267, 0.694], ["Ga", 0.3093, 0.1269, 0.3576], ["O", 0.0754, 0.5331, 0.4502], ["O", 0.386, 0.2078, 0.805], ["O", 0.8824, 0.7343, 0.8466], ["Y", 0.0067, 0.9436, 0.3017], ["O", 0.1188, 0.9524, 0.806], ["O", 0.9786, 0.4955, 0.3149], ["O", 0.709, 0.7626, 0.6361], ["O", 0.4614, 0.4617, 0.6252], ["O", 0.1558, 0.1598, 0.3339], ["O", 0.0013, 0.9651, 0.5986], ["O", 0.4454, 0.3287, 0.3393], ["O", 0.1433, 0.4586, 0.7248], ["Y", 0.8037, 0.9572, 0.5726], ["Y", 0.3778, 0.3762, 0.8453], ["Y", 0.9886, 0.5503, 0.7192], ["O", 0.6719, 0.2795, 0.4448], ["O", 0.1851, 0.2781, 0.6422], ["O", 0.3841, 0.6872, 0.49], ["H", 0.8328, 0.0221, 0.2374], ["H", 0.1755, 0.4766, 0.2269], ["H", 0.4988, 0.5418, 0.2053], ["H", 0.3225, 0.1577, 0.2038], ["H", 0.3, 0.7286, 0.904], ["H", 0.883, 0.0735, 0.9089], ["H", 0.5951, 0.4422, 0.925], ["H", 0.0865, 0.2632, 0.8642]]}, "structure_after_r2scan": {"lattice_angstrom": [[11.0, 0.0, 0.0], [-5.5, 9.526, 0.0], [0.0, 0.0, 24.446]], "sites_fractional": [["Mo", 0.2196, 0.7145, 0.0568], ["S", 0.8866, 0.3811, 0.9926], ["S", 0.8896, 0.3809, 0.1205], ["Mo", 0.3869, 0.0484, 0.0573], ["S", 0.0524, 0.7141, 0.993], ["S", 0.053, 0.714, 0.1211], ["Mo", 0.2199, 0.2142, 0.057], ["S", 0.887, 0.8817, 0.9928], ["S", 0.8868, 0.8814, 0.1211], ["Mo", 0.3872, 0.5489, 0.0561], ["S", 0.0541, 0.2141, 0.9927], ["S", 0.0538, 0.2151, 0.1208], ["Mo", 0.5533, 0.8811, 0.0574], ["S", 0.2206, 0.5488, 0.9922], ["S", 0.2208, 0.5483, 0.1203], ["Mo", 0.5537, 0.382, 0.0572], ["S", 0.22, 0.0473, 0.993], ["S", 0.2193, 0.0474, 0.1208], ["Mo", 0.7204, 0.7151, 0.0568], ["S", 0.386, 0.3808, 0.9929], ["S", 0.3859, 0.3822, 0.1201], ["Mo", 0.8872, 0.0482, 0.0571], ["S", 0.5545, 0.716, 0.9925], ["S", 0.5536, 0.7145, 0.1207], ["Mo", 0.7205, 0.2153, 0.0574], ["S", 0.3871, 0.8818, 0.9935], ["S", 0.386, 0.8808, 0.1212], ["Mo", 0.8869, 0.5476, 0.0573], ["S", 0.5536, 0.2152, 0.9934], ["S", 0.5538, 0.2154, 0.1213], ["Mo", 0.0528, 0.8807, 0.057], ["S", 0.7213, 0.5487, 0.9935], ["S", 0.7205, 0.549, 0.1214], ["Mo", 0.0547, 0.3814, 0.056], ["S", 0.7192, 0.048, 0.994], ["S", 0.7206, 0.0484, 0.1214], ["Y", 0.1261, 0.9127, 0.5574], ["O", 0.6338, 0.0215, 0.5546], ["O", 0.7968, 0.7546, 0.2812], ["Y", 0.5559, 0.595, 0.5538], ["Y", 0.125, 0.7546, 0.4445], ["Y", 0.682, 0.9252, 0.7085], ["Ga", 0.2178, 0.5009, 0.496], ["O", 0.7095, 0.4818, 0.3271], ["Y", 0.0074, 0.207, 0.7122], ["Y", 0.0436, 0.5468, 0.5877], ["O", 0.8698, 0.0796, 0.8732], ["Y", 0.536, 0.164, 0.7522], ["O", 0.2575, 0.7126, 0.38], ["O", 0.3313, 0.9762, 0.6005], ["O", 0.1496, 0.9108, 0.3675], ["O", 0.3108, 0.1737, 0.4283], ["Y", 0.0755, 0.7556, 0.835], ["O", 0.5594, 0.8429, 0.3299], ["Y", 0.2919, 0.5051, 0.6604], ["O", 0.8541, 0.3501, 0.5463], ["O", 0.8842, 0.0822, 0.2705], ["Y", 0.0766, 0.1042, 0.4367], ["O", 0.2923, 0.0594, 0.7031], ["O", 0.5614, 0.2537, 0.5675], ["Y", 0.2908, 0.8552, 0.6816], ["O", 0.668, 0.816, 0.7891], ["O", 0.8107, 0.1462, 0.7614], ["Y", 0.5714, 0.2782, 0.2805], ["O", 0.6788, 0.2926, 0.817], ["Y", 0.395, 0.8458, 0.5521], ["O", 0.1343, 0.7263, 0.5341], ["O", 0.9421, 0.11, 0.5084], ["Y", 0.7204, 0.2244, 0.6187], ["O", 0.7398, 0.5715, 0.5915], ["O", 0.8237, 0.6259, 0.7299], ["O", 0.5848, 0.2984, 0.6808], ["Y", 0.2543, 0.8366, 0.3114], ["O", 0.4719, 0.6558, 0.7074], ["O", 0.7131, 0.7794, 0.5142], ["O", 0.5566, 0.4374, 0.8827], ["O", 0.2155, 0.3654, 0.4485], ["O", 0.9525, 0.5143, 0.8121], ["O", 0.2191, 0.7095, 0.8788], ["O", 0.0347, 0.899, 0.4744], ["O", 0.8919, 0.9515, 0.384], ["Y", 0.1317, 0.4649, 0.3777], ["Y", 0.4258, 0.4203, 0.4138], ["Y", 0.1048, 0.2106, 0.573], ["O", 0.0858, 0.3602, 0.8604], ["O", 0.1814, 0.7301, 0.7593], ["Y", 0.44, 0.1535, 0.4924], ["Y", 0.8526, 0.2653, 0.8319], ["Y", 0.7343, 0.516, 0.8175], ["Y", 0.2891, 0.3369, 0.2794], ["O", 0.0563, 0.7308, 0.6505], ["O", 0.7738, 0.3963, 0.2258], ["Y", 0.7509, 0.0464, 0.3538], ["Y", 0.8061, 0.7632, 0.4411], ["O", 0.3978, 0.0575, 0.3094], ["O", 0.7178, 0.2158, 0.3165], ["Y", 0.803, 0.4037, 0.3857], ["O", 0.2557, 0.1514, 0.5457], ["Y", 0.4757, 0.7848, 0.4166], ["O", 0.4771, 0.5235, 0.2408], ["O", 0.1687, 0.2247, 0.7777], ["O", 0.1243, 0.3847, 0.2446], ["O", 0.9164, 0.9698, 0.7286], ["O", 0.9105, 0.2575, 0.3991], ["O", 0.0737, 0.8008, 0.2645], ["O", 0.8647, 0.5948, 0.4423], ["O", 0.5876, 0.6558, 0.4023], ["O", 0.3843, 0.563, 0.8274], ["O", 0.1673, 0.4372, 0.5671], ["Y", 0.5854, 0.6649, 0.3124], ["Y", 0.3839, 0.2055, 0.6268], ["Y", 0.7319, 0.4485, 0.5186], ["O", 0.3503, 0.9261, 0.4771], ["O", 0.5201, 0.9865, 0.7037], ["Ga", 0.2173, 0.0895, 0.7655], ["Y", 0.8941, 0.3113, 0.2606], ["O", 0.5442, 0.4817, 0.7695], ["Y", 0.1906, 0.5512, 0.8087], ["Y", 0.8817, 0.9176, 0.8176], ["O", 0.3758, 0.2261, 0.225], ["O", 0.2877, 0.6898, 0.6242], ["Y", 0.871, 0.6027, 0.2677], ["Y", 0.9166, 0.8206, 0.6703], ["O", 0.9074, 0.4081, 0.6543], ["Y", 0.7843, 0.1709, 0.4821], ["O", 0.6499, 0.9859, 0.4318], ["O", 0.8321, 0.1037, 0.6442], ["O", 0.5362, 0.4472, 0.4926], ["O", 0.3342, 0.4965, 0.3436], ["Ga", 0.5223, 0.643, 0.7765], ["Y", 0.6293, 0.5207, 0.6763], ["Ga", 0.3017, 0.1151, 0.3563], ["O", 0.0931, 0.5314, 0.4567], ["O", 0.3825, 0.1699, 0.8066], ["O", 0.8668, 0.7235, 0.8531], ["Y", 0.9946, 0.9365, 0.3073], ["O", 0.0933, 0.9421, 0.8061], ["O", 0.9804, 0.4934, 0.3182], ["O", 0.7091, 0.7874, 0.6425], ["O", 0.4461, 0.4492, 0.6239], ["O", 0.1541, 0.1531, 0.3326], ["O", 0.9951, 0.9722, 0.6024], ["O", 0.4358, 0.3128, 0.3374], ["O", 0.1262, 0.4512, 0.7273], ["Y", 0.787, 0.9466, 0.574], ["Y", 0.3665, 0.3525, 0.8284], ["Y", 0.9823, 0.5585, 0.7177], ["O", 0.6585, 0.2739, 0.4526], ["O", 0.1818, 0.2624, 0.6543], ["O", 0.3979, 0.6596, 0.5025], ["H", 0.8221, 0.0159, 0.2435], ["H", 0.1776, 0.4782, 0.2298], ["H", 0.5128, 0.5224, 0.2051], ["H", 0.3277, 0.1252, 0.2277], ["H", 0.302, 0.738, 0.9001], ["H", 0.8379, 0.0477, 0.9099], ["H", 0.5663, 0.3781, 0.9092], ["H", 0.0652, 0.266, 0.8685]]}, "definitions": "The barrier for holes is the channel's valence edge less the insulator's, and that for electrons is the insulator's conduction edge less the channel's. By our own rule, the glass's valence edge passes over one filled level for every 20 anions, which in oxides usually puts it 0.2 to 0.7 eV under the highest, and with nitrogen can put it further. Its conduction edge passes over up to as many empty levels that are spread over fewer than ten atoms.", "run_times": ["r²SCAN and HSE06 on the channel in our DFT code, 2 runs (3 to 12 atoms): 8 to 30 s each on 16 vCPUs (AMD EPYC, Intel Xeon).", "melt, quench and vibrations of the glass with PET-MAD, 6 runs (100 atoms): 735 to 2,559 s each on 4 vCPUs (AMD EPYC, Intel Xeon).", "r²SCAN relaxation of the glass in our DFT code, 6 runs (100 atoms): 115 to 402 s each on 16 vCPUs (AMD EPYC, Intel Xeon).", "levels of the glass in our DFT code, once with HSE06 and twice with dielectric-dependent PBE0, 6 runs (100 atoms): 218 to 368 s each on 16 vCPUs (AMD EPYC).", "melt and quench of the film with PET-MAD, 16 runs (122 atoms): 1,410 to 2,651 s each on 4 vCPUs (AMD EPYC).", "relaxation of the sheet on the film with PET-MAD and D3, 16 runs (158 atoms): 392 to 1,080 s each on 4 vCPUs (AMD EPYC).", "r²SCAN+rVV10 relaxation of the stack in our DFT code, 16 runs (158 atoms): 68 to 136 s each on 16 vCPUs (AMD EPYC, Intel Xeon)."]}